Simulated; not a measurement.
{"formula": "ScZnGa", "space_group": "P-6m2", "property": "magnetic moments under pressure", "method": {"name": "r²SCAN, from cells of slightly less and more volume with the shape and atoms relaxed, at 0 K", "program": "dft", "known_error": "In our tests of r²SCAN on three strongly magnetic metals, the net moment's fall with pressure was within 12% of the measured one in two of them, but three times too small in YFe₂, and in 29 crystals whose d ln m/d ln V was 1 or more, another meta-GGA found no magnetic order in half, and typically differed by a factor of two in the rest."}, "caution": "The crystal's structure or ground state is in some doubt; see the notes after the results.", "values": {"log_moment_slope_with_log_volume": null, "hydrostatic_bulk_modulus_GPa": 88.5}, "structure": {"cell": {"a": 4.277, "c": 3.269}, "sites": [["Sc", "1a", 0, 0, 0], ["Zn", "1d", "1/3", "2/3", 0.5], ["Ga", "1f", "2/3", "1/3", 0.5]], "relaxed_in": "r²SCAN", "starting_structure": "a calculated one from the Alexandria database"}, "ground_state": {"method": "r²SCAN", "program": "dft", "energy_above_hull_meV_per_atom": 44, "magnetic_order": "ferromagnetic", "kind_of_order_is_decided_in_this_method": false}, "notes_on_the_results": {"notes": ["With 2% less and more volume (steps of 0.02 in ln V), and the shape and atoms relaxed, in the same magnetic order, the pressure changes by +1.85 and −1.69 GPa, which is a bulk modulus of 88.5 GPa. Each 1% of volume changes a by 0.24% and c by 0.51%.", "The moments are too weak for a slope, at 0.040 μB per atom. From the squeezed cell to the stretched one, the integral of the spin density's size is 0.043, 0.040 and 0.037 μB per atom.", "The remaining notes are on the crystal's structure and ground state.", "The crystal lies 44 meV per atom above another structure of this formula, one from our own calculations in space group P6_3mc.", "The magnetic order is undecided, since the lowest states are too close to rank with confidence. DFT often gives a metal weak moments that the real one lacks, so this one's may not be real."]}, "run_times": {"this_property": ["r²SCAN relaxation in a fixed cell, 7 runs (3 atoms, 5,120 k-points, spin-polarised, 1 step): 14 to 22 s each on 16 vCPUs (Intel Xeon), summing to 2.2 min."]}}